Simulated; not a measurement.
{"formula": "Cs2Pd3Se4", "space_group": "Fmmm", "property": "lattice thermal conductivity", "of": {"temperature_K": 600}, "method": {"name": "the phonons' Boltzmann equation with three-phonon, four-phonon and isotope scattering, and wave-like tunnelling between branches, on forces from r²SCAN+rVV10", "program": "The DFT code, phono3py 4.13 and FourPhonon 1.3, with our own scripts for the force constants", "known_error": "In our tests near 300 K, some in PBEsol, crystals that were too anharmonic for this method or had imaginary modes came out at 0.3 to 4 times the measured value."}, "notes": ["The crystal is taken as perfectly ordered, and any mixing of its elements on one kind of site, as in a solid solution, would usually lower the conductivity, and greatly if their masses differ widely.", "An element's sites are numbered in the order in which the structure lists them.", "Wavevectors q are in the reciprocal axes of the conventional cell.", "The remaining notes are on the crystal's structure and ground state.", "The gap in r²SCAN+rVV10 is typically 20 to 30% too narrow, by our tests."], "caution": "Some of these results are doubtful; see the notes after them.", "structure": {"cell": {"a": 6.489, "b": 11.108, "c": 14.085}, "sites": [["Cs", "8i", 0, 0, 0.346], ["Pd", "4a", 0, 0, 0], ["Pd", "8e", 0.25, 0.25, 0], ["Se", "16m", 0, 0.1677, 0.1152]], "relaxed_in": "r²SCAN+rVV10", "starting_structure": "a calculated one from the Materials Project"}, "values": {"conductivity_W_per_m_K": null}, "ground_state": {"method": "r²SCAN+rVV10", "program": "dft", "energy_above_hull_meV_per_atom": 0, "magnetic_order": "none"}, "notes_on_the_results": {"notes": ["The conductivity isn't settled, since in displacements as large as thermal motion's at 600 K the cubic forces are 30.8% of the harmonic ones, and we trust force constants of the lattice at rest only up to 30%. Its phonons' widths are on average 3.0% of their frequencies. The fitted force constants give no imaginary phonon.", "The solution itself came to 0.92 W/(m K), as a mean over directions. That and the figures below may be far off, and count as no values. In our tests, crystals that were too anharmonic mostly came out at 0.4 to 0.9 times their measured conductivities, but CuI at 4 times. The force constants were fitted to the forces in 132 randomly displaced supercells, with Born charges found by perturbation theory with r²SCAN.", "By direction, the solution came to 1.27 W/(m K) along a, 1.22 along b and 0.27 along c.", "The heat capacity is 1.45 MJ/(m³ K). In displacements as large as classical thermal motion's, the cubic forces are 31% of the harmonic ones. The strongest bonds set that figure, which says little of a loosely held atom. Over all the modes, most of which carry little heat, the phonons' widths are on average 3.0% of their frequencies, and would be 1.8% without four-phonon scattering. Four-phonon collisions make 21% of the scattering of those that carry the heat.", "Half of the heat is carried by phonons below 37 cm⁻¹, and nine tenths below 104, in a spectrum that reaches 250 and whose widest gap runs from 128 to 148. Half is carried by free paths of over 6.9 nm, in modes that hold 3.3% of the heat capacity. Half is carried by phonons that are faster than 1.4 km/s, and half by those that live longer than 4.7 ps. These medians follow whichever modes still carry the heat, so more scattering can raise them. Those figures are of the mean over directions. In the worst one, half of the heat is carried by modes that hold 0.26% of the heat capacity, and the carriers' velocities have a median component that way of 0.86 km/s, and their lifetimes a median of 11 ps. In the best, those are 2.7%, 1.1 km/s and 4.5 ps.", "By frequency, in steps of 20 cm⁻¹ from zero, the shares of the heat are 20, 35, 14, 11, 8, 6, 0, 1 and 2%, with 3% above 180. By branch, counted from the lowest at each wavevector, the first 6 carry 22, 18, 24, 2, 1 and 2%, and the other 21 together 31%.", "These are the 8 modes with the largest shares of the heat on this mesh of 1,100 wavevectors, each with its number of equivalent wavevectors, its frequency, speed and lifetime, and their joint share: branch 3 at q = (1/11, 1/5, 1/5), ×8, 25 cm⁻¹, 2.9 km/s, 10 ps, 1.7%; branch 3 at q = (0, 1/5, 0), ×2, 19 cm⁻¹, 3.1 km/s, 21 ps, 1.7%; branch 3 at q = (1/11, 1/5, 0), ×4, 24 cm⁻¹, 3.0 km/s, 15 ps, 1.7%; branch 3 at q = (1/11, 0, 0), ×2, 14 cm⁻¹, 3.1 km/s, 29 ps, 1.6%; branch 3 at q = (1/11, 0, 1/5), ×4, 16 cm⁻¹, 2.7 km/s, 20 ps, 1.6%; branch 3 at q = (0, 0, 1/5), ×2, 10 cm⁻¹, 2.0 km/s, 49 ps, 1.2%; branch 3 at q = (0, 1/5, 1/5), ×4, 21 cm⁻¹, 2.9 km/s, 10 ps, 1.1%; branch 3 at q = (2/11, 1/5, 1/5), ×8, 34 cm⁻¹, 2.7 km/s, 6.7 ps, 0.9%. The modes nearest Γ also stand for the longer waves that the mesh misses, so their shares, and those of the lowest frequencies, depend on the mesh. The four-phonon rates are sampled at random, so the lifetime and share of a mode that is scattered mostly that way can be far off.", "It would be 31% higher without four-phonon scattering, 1% higher with one isotope of each element, and 1% lower by relaxation times, which treat every collision as resisting the flow. Tunnelling between modes gives 10% of it, or 0.09 W/(m K), which is left out of the shares of the heat above. Our own correction for the longest sound waves, which phono3py's mesh samples poorly, gives 6% of the conductivity. In grains of 100 nm, whose walls scatter every phonon, it is 0.82 W/(m K), or 89% as much. That includes 0.09 W/(m K) of tunnelling, which was calculated again with the walls' scattering added to the modes' widths. Of the heat in those grains, tunnelling aside, half is carried below 40 cm⁻¹ and nine tenths below 108, and the lowest three branches carry 61%. With tunnelling, the conductivity within such a grain is 1.14 W/(m K) along a, 1.11 along b and 0.22 along c. Tunnelling isn't calculated again for the mean values without four-phonon scattering and with one isotope of each element, but is held at 0.09 W/(m K).", "By the fitted force constants, the lowest optical mode at Γ is 55 cm⁻¹, moving the atoms mostly along c, with 69% of its kinetic energy on Cs, 17% on Se and 15% on Pd; and the lowest mode of the waves that double the cell, at the zone-boundary point q = (0, 0, 1), is 16 cm⁻¹, moving the atoms mostly along a, with 41% of its kinetic energy on Pd (27% on Pd2 and 13% on Pd1), 40% on Se and 19% on Cs. Under 40 cm⁻¹ the fit can be off by tens of cm⁻¹, and can hide a weak instability. A mode can be low because its atoms are heavy, so these shares needn't show which atom is held most loosely.", "A separate calculation of its harmonic spectrum, by frozen waves, found no imaginary mode at its own wavevectors.", "The remaining notes are on the crystal's structure and ground state.", "An estimate puts this formula's other structure higher. It rests on a stored DFT result in the DFT code's r²SCAN, shifted by a fit to the scale of the DFT code's r²SCAN+rVV10. Only the shift depends on a structure that a learned potential relaxed."]}, "run_times": {"this_property": ["Drawing of randomly displaced supercells: 2 s on 4 vCPUs (AMD EPYC).", "r²SCAN+rVV10 single point, 132 runs: from 10 s (27 atoms, 9 k-points) to 37 s (45 atoms, 9 k-points) on 16 vCPUs, summing to 38 min.", "r²SCAN+rVV10 single point, 4 runs (27 atoms, 2×2×2 k-mesh): 25 to 26 s each on 4 vCPUs (AMD EPYC), summing to 1.7 min.", "r²SCAN DFPT permittivity and Born charges with their ground state (9 atoms, 5×5×5 k-mesh, further k-points of its own for the field's response): 19 s on 16 vCPUs (AMD EPYC).", "phono3py and FourPhonon, phonon Boltzmann transport with three-phonon scattering and randomly sampled four-phonon processes, after a fit of force constants to given forces (9 atoms, 1,100 three-phonon q-points): 4.4 min on 16 vCPUs (AMD EPYC).", "Together these used 11 vCPU-hours."]}}